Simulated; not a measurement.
{"fragment": "CH3N(CH3)CH(O)CHN(CH3)CH3", "formula": "C6H14N2O", "face": "Co(0001)", "about": "Part of a network of reactions for the thermal atomic layer deposition of Co on itself. The slab was cut from the crystal at rev-vdW-DF2's lattice (a = 2.478, c = 4.003 Å), and is 6.0 Å thick, with its lowest 50% of atoms held. It's a magnet in rev-vdW-DF2, with up to 1.7 μB on an atom, and the learned potentials that proposed its structures take no spin. In rev-vdW-DF2's tests of this slab with Cl, CO and an adatom, a finer k-mesh than the energies' moved an energy of adsorption by up to 0.02 eV (1.2%), a wider cell (where the site was the same) by 0.01 eV (0.7%), and more held layers by 0.02 eV (0.9%), where the percentages are of those energies' mean size. r²SCAN+rVV10 makes the clean slab a stronger magnet than rev-vdW-DF2 does (1.80 μB an atom against 1.67), and can stand apart on it: counted from CH₄ and H₂, it puts a C atom 0.67 eV higher, against at most 0.13 on the pure metals without spin.", "method": "Plane-wave PAW DFT. rev-vdW-DF2 made the structures and vibrations, from starts that learned potentials proposed, and r²SCAN+rVV10, optB88-vdW and RPBE are single points on those structures. optB88-vdW is close kin to rev-vdW-DF2, so their agreement shows little, and RPBE has no dispersion, so it binds large fragments too weakly. A star marks what is adsorbed. Each fragment is alone in its cell on a clean face, where a film that grows is crowded and rough. Energies are electronic, with no zero-point energy unless they say so. The slab is Co64, with its lowest 32 atoms held, in a cell of 0.85 nm² by 22.5 Å, with a dipole correction. Its k-mesh is 2×2 shifted for structures and 3×3 shifted for energies, which are extrapolated from a Gaussian smearing of 0.2 eV. Each energy had a search for lower electronic states. rev-vdW-DF2's also tested for a magnet, and the other methods have spin only where it found one. Free molecules and solids were relaxed in rev-vdW-DF2 too, in cells and meshes of their own, and each method has one cutoff for them and the slab. Atoms count as bonded within 1.22 times the sum of their covalent radii plus 0.1 Å, and hollows of different stacking aren't told apart. Wavenumbers are with the slab held still, so by the reduced mass the stretch of a bond to one of its atoms is too low, by up to about half where that atom is much the lighter.", "search": "The learned potential PET-MAD relaxed 112 starts, which were made by docking it at random sites. It then tried 96 changes to the lowest. Another learned potential relaxed 144 more starts. DFT relaxed 5 of the proposed structures.", "known_errors": ["Against 9 binding energies of H, O and small molecules on Ru, Rh and Ir, derived from measurements, the mean absolute error was 0.33 eV (29% of the mean size) in rev-vdW-DF2, 0.49 (43%) in r²SCAN+rVV10, 0.33 (29%) in optB88-vdW and 0.29 (25%) in RPBE. In rev-vdW-DF2, all of them were too strong. RPBE's error is mostly that of NH₃ and two alkanes, which it binds too weakly or not at all. In rev-vdW-DF2, 7 differences between them of over 0.2 eV (0.61 on average) were 25% off, and 100% had the right sign. So rev-vdW-DF2 missed our pass mark (0.2 eV and 25%, with differences under 50% off and 85% right in sign). Trends between faces are barely tested. No measured case had a halogen, a precursor or a large ligand, or was on Mo or a compound.", "A random 75 early fragments were searched again, about three times as hard and from another seed. In rev-vdW-DF2 that found a state over 0.1 eV lower (3% of a mean formation energy) in 6 of them, by at most 0.8 eV. The larger ones among them had had about 50 to 65 starts on PET-MAD, where later ones have 112."], "first_starts_that_became_something_else_on_PET-MAD": {"CH3N(CH3)CHC(O)N(CH3)CH3* + H*": 11, "CH3N(CH3)CHCHO* + N(CH3)2*": 2, "CH3N(CH3)CHCHN(CH3)CH3* + O*": 2, "cyclo[CH(N(CH3)2)CH(N(CH3)2)O]*": 1}, "formation_energy_eV": {"reaction": "6 CH4(g) + 2 NH3(g) + H2O(g) → CH3N(CH3)CH(O)CHN(CH3)CH3* + 9 H2(g)", "rev-vdW-DF2": 5.32, "r²SCAN+rVV10": 5.88, "optB88-vdW": 5.15, "RPBE": 9.3, "range": "4.15 eV, 65% of their mean size (0.73 eV without RPBE)", "signs": "agree"}, "in_rev-vdW-DF2": {"bonded": "N to 1 Co (×2); C to 1 Co; O to 1 Co", "bonds_to_the_slab_Å": {"N5–Co(s)": [2.1], "C10–Co(s)": [2.03], "O14–Co(s)": [1.94], "N15–Co(s)": [2.17]}, "own_bonds_Å": {"C1–N5": 1.48, "N5–C6": 1.48, "N5–C10": 1.5, "C10–C12": 1.54, "C12–O14": 1.4, "C12–N15": 1.5, "N15–C16": 1.48, "N15–C20": 1.48}, "bader_charge_e": -0.76, "bader_charges_e": {"C1": 0.28, "N5": -0.93, "C6": 0.29, "C10": 0.07, "C12": 0.79, "O14": -1.07, "N15": -0.92, "C16": 0.29, "C20": 0.28}, "work_function_eV": {"clean": 5.21, "with_it": 3.5}, "d_band_centre_of_the_bonded_atoms_when_clean_eV": -1.39, "moment_of_the_cell_μB": {"clean": 106.89, "with_it": 106.02}, "largest_move_of_a_slab_atom_Å": 0.15, "wavenumbers_cm-1": "71 82 92 151 169 188 191 200 260 267 294 305 314 343 350 378 412 442 451 476 522 557 648 781 864 872 912 925 992 1001 1020 1039 1072 1078 1125 1139 1144 1153 1207 1211 1260 1284 1335 1371 1374 1399 1402 1406 1417 1419 1422 1429 1435 1445 1448 2754 2862 2871 2877 2883 2927 2944 2966 2974 2991 3000 3007 3021 3037", "poses_and_their_eV_above_it_on_the_structures_mesh": [["N to 1 Co (×2); C to 1 Co; O to 1 Co", 0.0], ["N to 1 Co (×2); C to 1 Co; O to 1 Co", 0.02], ["N to 1 Co (×2); C to 2 Co; O to 2 Co", 0.03], ["N to 1 Co (×2); C to 1 Co; O to 2 Co", 0.1]], "structure_Å": "C1 0.00 0.00 2.96; H2 -0.84 -0.71 2.93; H3 0.21 0.27 4.01; H4 0.89 -0.47 2.52; N5 -0.40 1.20 2.18; C6 -1.59 1.77 2.85; H7 -1.36 2.02 3.90; H8 -2.42 1.05 2.81; H9 -1.91 2.69 2.32; C10 0.64 2.27 2.00; H11 0.30 3.14 2.59; C12 2.06 1.88 2.44; H13 2.07 1.60 3.52; O14 2.59 0.80 1.71; N15 2.98 3.04 2.28; C16 2.50 4.28 2.93; H17 2.26 4.08 4.00; H18 3.29 5.04 2.87; H19 1.61 4.67 2.42; C20 4.28 2.70 2.92; H21 4.15 2.64 4.02; H22 4.64 1.73 2.54; H23 5.01 3.48 2.67; Co(s) -0.74 0.84 0.14; Co(s) 0.51 2.96 0.09; Co(s) 1.76 0.77 -0.04; Co(s) 3.02 3.09 0.10"}, "run_times": ["a search for a fragment's poses with the learned potential PET-MAD (87 atoms): 682 s on 16 vCPUs (AMD EPYC).", "relaxations with a learned potential, and not DFT (87 atoms): 28 s on one shared H100.", "rev-vdW-DF2 relaxation of a slab, 6 runs (64 to 87 atoms): 82 to 512 s each on 16 vCPUs (AMD EPYC, Intel Xeon).", "rev-vdW-DF2 single point on a slab, with a search for lower electronic states, 4 runs (64 to 87 atoms): 138 to 739 s each on 16 vCPUs (Intel Xeon).", "r²SCAN+rVV10 single point on a slab, with a search for lower electronic states, 2 runs (64 to 87 atoms): 241 to 953 s each on 16 vCPUs (AMD EPYC, Intel Xeon).", "optB88-vdW single point on a slab, with a search for lower electronic states, 2 runs (64 to 87 atoms): 269 to 277 s each on 16 vCPUs (AMD EPYC, Intel Xeon).", "RPBE single point on a slab, with a search for lower electronic states, 2 runs (64 to 87 atoms): 107 to 124 s each on 16 vCPUs (AMD EPYC).", "rev-vdW-DF2 force constants of an adsorbate by finite differences in the DFT code, 4 runs (87 atoms): 862 to 1,679 s each on 16 vCPUs (AMD EPYC, Intel Xeon)."]}